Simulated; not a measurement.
{"formula": "Sc(NO3)2(OH)·3H2O", "space_group": "P-1", "property": "effective masses", "method": {"name": "r²SCAN+rVV10 without spin–orbit coupling or phonons, as the bare bands' conductivity masses, averaged over each edge's carriers at 300 K", "program": "The DFT code and BoltzTraP2 26.3.1"}, "notes": ["A carrier's mass is the harmonic mean over directions.", "The distance to the next band is the least at one k-point, among the states within 0.1 eV of the edge.", "A density-of-states mass gives the effective density of states at 300 K, and can lie under the conductivity mass where a band isn't parabolic.", "Values are capped at 50 mₑ. A heavier mass is only rough, and the interpolation's noise can make it far too light.", "Coordinates of k are in the reciprocal axes of the conventional cell.", "The remaining notes are on the crystal's structure and ground state.", "In a crystal of molecules, the gap in r²SCAN+rVV10 was typically 35 to 45% narrower than by G₀W₀ in our tests."], "structure": {"cell": {"a": 7.529, "b": 7.319, "c": 8.027, "alpha": 73.95, "beta": 90.89, "gamma": 64.27}, "sites": [["Sc", "2i", 0.1954, 0.3569, 0.1585], ["N", "2i", 0.1607, 0.0686, 0.754], ["N", "2i", 0.4905, 0.3986, 0.3194], ["H", "2i", 0.0066, 0.3118, 0.4555], ["H", "2i", 0.0536, 0.7716, 0.9663], ["H", "2i", 0.1007, 0.4428, 0.6582], ["H", "2i", 0.1671, 0.9703, 0.3135], ["H", "2i", 0.3626, 0.9438, 0.411], ["H", "2i", 0.3724, 0.2047, 0.8952], ["H", "2i", 0.45, 0.8026, 0.9891], ["O", "2i", 0.0138, 0.1235, 0.6424], ["O", "2i", 0.0048, 0.6661, 1.0013], ["O", "2i", 0.0136, 0.4196, 0.3543], ["O", "2i", 0.2028, 0.9185, 0.8924], ["O", "2i", 0.265, 0.0258, 0.3038], ["O", "2i", 0.2647, 0.1659, 0.7242], ["O", "2i", 0.3504, 0.5496, 0.2019], ["O", "2i", 0.3734, 0.5848, 0.6158], ["O", "2i", 0.4047, 0.2528, 0.9886], ["O", "2i", 0.4776, 0.2223, 0.3648]], "relaxed_in": "r²SCAN+rVV10", "starting_structure": "a measured one from the Crystallography Open Database"}, "values": {"electron_mass_mₑ": 3.7, "electron_masses_by_direction_mₑ": {"at 13° from [1−11]": 2.4, "at 13° from [11−1]": 3.1, "at 12° from [1−1−1]": 14}, "electron_density_of_states_mass_mₑ": 4.5, "effective_density_of_conduction_states_at_300_K_per_cm3": 2.4e+20, "conduction_bottom_at": "zone-boundary point k = (0.5, 0.5, 0)", "distance_to_the_next_conduction_band_eV": 0.12, "hole_mass_mₑ": 27, "hole_masses_by_direction_mₑ": {"at 15° from a": 16, "at 20° from [1−11]": 22, "at 19° from [1−1−1]": "over 50"}, "hole_density_of_states_mass_mₑ": 18, "effective_density_of_valence_states_at_300_K_per_cm3": 1.9e+21, "valence_top_at": "zone-boundary point k = (0, 0, 0.5)", "distance_to_the_next_valence_band_eV": 0.0}, "ground_state": {"method": "r²SCAN+rVV10", "program": "dft", "energy_above_hull_meV_per_atom": 0, "magnetic_order": "none"}, "notes_on_the_results": {"notes": ["Holes, whose edge lies at the zone-boundary point k = (0, 0, 0.5): 16.4 mₑ at 15° from a, 21.9 at 20° from [1−11] and 190 at 19° from [1−1−1], with a harmonic mean of 26.8. Their density-of-states mass, with all bands and valleys, is 18.0 mₑ. At the edge's own wavevector, the next band lies 0.05 eV lower. Among the states within 0.1 eV of the edge, that vertical distance falls to zero.", "The remaining notes are on the crystal's structure and ground state.", "Its volume ends 6% smaller than in the measured structure from which it began. The calculation leaves out thermal and zero-point expansion."], "on_the_method": {"known_error": "We have no test on crystals of molecules or on bands as narrow as its electrons' and holes', whose masses depend strongly on the functional, and whose real carriers often hop as small polarons."}}, "run_times": {"this_property": ["r²SCAN+rVV10 single point with band energies, 5 runs (40 atoms, 36 k-points): from 8 s (bands at 7 k-points) to 34 s (bands at 320 k-points) on 16 vCPUs (AMD EPYC), summing to 1.9 min.", "BoltzTraP2, band interpolation and Boltzmann transport (40 atoms, 9 bands, 349 irreducible k-points): 10 s on 4 vCPUs (AMD EPYC).", "Together these used 32 vCPU-minutes."]}}